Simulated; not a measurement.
{"formula": "La6Sn2Si", "space_group": "Amm2", "property": "Bader charges", "method": {"name": "r²SCAN, with Bader's analysis of the density", "program": "our DFT code", "known_error": "In our tests on over 100 crystals, our DFT code's and VASP's mean charges of an element differed by 0.01 e in the median, and by about 0.3 e at most, in perchlorates, where our DFT code's match a calculation with all the electrons."}, "notes": ["Sites are numbered by element in the order of the structure's list, and are given only where an element's atoms differ by 0.05 e or more.", "A Bader charge is not an oxidation state: in a salt it's usually smaller, and in an alloy it also counts how the atoms share the space.", "Our own script averages the atoms' charges, and gives any maximum of the density on a bond between two like atoms of a non-metal or metalloid to those atoms.", "Electrons between the atoms, as in an electride, count as an atom's unless the density has a maximum there.", "The values leave out spin–orbit coupling."], "caution": "The crystal's structure or ground state is in some doubt; see the notes after the results.", "values": {"mean_charges_e": {"La": 0.95, "Sn": -1.87, "Si": -1.98}, "charges_of_unlike_sites_e": {"La1": 0.79, "La2": 0.8, "La3": 0.86, "La4": 1.2}, "mean_basin_volumes_Å3": {"La": 28.6, "Sn": 42.1, "Si": 34.2}}, "structure": {"cell": {"a": 4.535, "b": 14.713, "c": 8.687}, "sites": [["La", "2a", 0, 0, 0], ["La", "2b", 0.5, 0, 0.2673], ["La", "4d", 0, 0.1052, 0.5867], ["La", "4e", 0.5, 0.2007, 0.9264], ["Sn", "4d", 0, 0.1816, 0.2185], ["Si", "2b", 0.5, 0, 0.7614]], "relaxed_in": "r²SCAN", "starting_structure": "a calculated one from the Alexandria database"}, "ground_state": {"method": "r²SCAN", "program": "our DFT code", "energy_above_hull_meV_per_atom": 40, "magnetic_order": "ferromagnetic", "kind_of_order_is_decided_in_this_method": false}, "notes_on_the_results": {"notes": ["The remaining notes are on the crystal's structure and ground state.", "Started from a learned potential's guess instead, DFT relaxes the crystal into another form, with space group P-62m and 33.39 Å³ per atom, which is 40 meV per atom lower.", "The crystal lies 40 meV per atom above another structure of this formula, one from Alexandria in space group P-62m.", "The magnetic order is undecided, since a rougher run with opposed spins, which are slight within the atomic spheres, ended near or below parallel spins and wasn't followed up. DFT often gives a metal weak moments that the real one lacks, so this one's may not be real."]}, "run_times": {"this_property": ["Our DFT code, r²SCAN single point with Bader charges, 2 runs (9 atoms, 324 k-points, spin-polarised): 1.7 to 1.8 min each on 16 vCPUs (AMD EPYC)."]}}